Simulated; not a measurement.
{"series": "Ta(cyclo[CCHCHCHCH])(Cp)* (Cp is cyclopentadienyl, C5H5), on the clean faces of conductors", "what_changes": "the face", "about": "These values are gathered from the members' own records, and the series may have further members that aren't given here. A pair of members is compared in the methods that have both. The methods disagree on it if two put it in opposite orders, each by more than any stated margin, and it's otherwise too close to tell if one is within that margin. Signs are counted likewise. A percentage is null where the mean size is within the margin. Agreement between methods doesn't show that they're right.", "quantities": [{"quantity": "the energy of Ta(solid) + 10 CH4(g) → Ta(cyclo[CCHCHCHCH])(Cp)* + 15.5 H2(g), in eV", "methods_and_checks": ["Plane-wave PAW DFT. rev-vdW-DF2 made the structures and vibrations, from starts that learned potentials proposed, and r²SCAN+rVV10, optB88-vdW and RPBE are single points on those structures. optB88-vdW is close kin to rev-vdW-DF2, so their agreement shows little, and RPBE has no dispersion, so it binds large fragments too weakly. A star marks what is adsorbed. Each fragment is alone in its cell on a clean face, where a film that grows is crowded and rough. Energies are electronic, with no zero-point energy unless they say so. Against 9 binding energies of H, O and small molecules on Ru, Rh and Ir, derived from measurements, the mean absolute error was 0.33 eV (29% of the mean size) in rev-vdW-DF2, 0.49 (43%) in r²SCAN+rVV10, 0.33 (29%) in optB88-vdW and 0.29 (25%) in RPBE. In rev-vdW-DF2, all of them were too strong. RPBE's error is mostly that of NH₃ and two alkanes, which it binds too weakly or not at all. In rev-vdW-DF2, 7 differences between them of over 0.2 eV (0.61 on average) were 25% off, and 100% had the right sign. So rev-vdW-DF2 missed our pass mark (0.2 eV and 25%, with differences under 50% off and 85% right in sign). Trends between faces are barely tested. No measured case had a halogen, a precursor or a large ligand, or was on Mo or a compound. In all 26 whole reactions that were checked against tabulated enthalpies (of metal halides, carbonyls and RuO₄), all four methods put the way from the gaseous precursor to the film too far uphill, by a mean 1.6 to 1.9 eV a molecule (47% to 57% of the mean size). Their spread doesn't show this error, and how it's shared among the steps is unknown."], "members": [{"member": "TaSi₂(10-12)", "note": "It has a ring that lies on the slab, and holds its Ta by only one carbon, so it's well on the way to splitting.", "rev-vdW-DF2": 9.31, "r²SCAN+rVV10": 10.44, "optB88-vdW": 9.34, "RPBE": 12.09}, {"member": "ε-TaN(10-11)", "note": "It has a ring that lies on the slab, and holds its Ta by only one carbon, so it's well on the way to splitting.", "rev-vdW-DF2": 7.53, "r²SCAN+rVV10": 8.6, "optB88-vdW": 7.51, "RPBE": 11.04}], "agreement": {"margin": 0.05, "all methods but RPBE": {"on_each_member's_sign": {"agree": 2, "disagree": 0}, "on_each_pair's_order": {"agree": 1, "disagree": 0}}, "all methods": {"on_each_member's_sign": {"agree": 2, "disagree": 0}, "on_each_pair's_order": {"agree": 1, "disagree": 0}}, "r²SCAN+rVV10 against rev-vdW-DF2": {"on_each_member's_sign": {"agree": 2, "disagree": 0}, "on_each_pair's_order": {"agree": 1, "disagree": 0}, "mean_difference": 1.1, "mean_absolute_difference_as_percent_of_the_mean_size": 13.1, "mean_absolute_difference_in_changes_between_members_as_percent_of_their_mean_size": 3.4}, "optB88-vdW against rev-vdW-DF2": {"on_each_member's_sign": {"agree": 2, "disagree": 0}, "on_each_pair's_order": {"agree": 1, "disagree": 0}, "mean_difference": 0.005, "mean_absolute_difference_as_percent_of_the_mean_size": 0.3, "mean_absolute_difference_in_changes_between_members_as_percent_of_their_mean_size": 2.8}, "RPBE against rev-vdW-DF2": {"on_each_member's_sign": {"agree": 2, "disagree": 0}, "on_each_pair's_order": {"agree": 1, "disagree": 0}, "mean_difference": 3.14, "mean_absolute_difference_as_percent_of_the_mean_size": 37.4, "mean_absolute_difference_in_changes_between_members_as_percent_of_their_mean_size": 41.0}}}]}